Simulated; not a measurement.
{"material": "amorphous SiO₂/largely crystalline HfO₂ with an oxide layer of 50% Ge and 50% Sr", "family": "dipole layers between amorphous silica and largely crystalline hafnia", "design": {"dopant": "Ge", "codopant": "Sr", "share": 50}, "added_cations_1e14_per_cm2": {"Ge": 3.63, "Sr": 3.63}, "method": "Learned potentials made this structure. NEP89 quenched the two films, and PET-MAD relaxed them, and then, with every mass set to 25 u, melted the middle of the stack at 5000 K, held it at 3200 K for 4.5 ps, cooled it to 1400 K in 9 ps and then to 100 K, and relaxed it. r²SCAN at 500 eV (PAW, Γ point, dipole correction) then relaxed it for up to 12 steps, towards 0.12 eV/Å. Atoms tagged 0 stayed where the potentials put them, and those tagged 2 moved as one body. The undoped stacks' and crystalline oxides' values were calculated beforehand in the DFT code, with the same PAW files. A threshold shift is the vacuum step of a blank, which is the same stack with a layer of HfO₂, less this stack's.", "check_against_measurements": "This method missed its check: for six elements, differences between mean shifts were 0.32 V off, where 0.25 was allowed and predicting no change gives 0.44. That supports a large change's direction, and not its size. The other quantities are unchecked. No measured shift was compared for Ge. Measured with Sr alone, in other stacks: the most negative of five caps of unknown dose (Kirsch et al., Applied Physics Letters, 2008), whose shifts were 0.25 to 0.6 V in size (Sivasubramani et al., VLSI Symposium 2007).", "limits": "There is no silicon channel, gate metal or fixed charge, and the layer was put at the interface by hand. The potentials have no explicit long-range electrostatics. PET-MAD's energies favour large dipoles more than r²SCAN's do, so it probably exaggerates differences between layers. The slab's free faces can set its gap. The melt's height is fixed by an assumed volume for each oxide, which the added thickness mostly repeats.", "note": "This is one small glass. Its step scatters from glass to glass by 0.6 to 1.2 V, depending on the layer, so only the mean of many is a prediction. A state's shares are as the DFT code divides it among the atoms, and another division would give other shares.", "zero_of_the_shifts": "The blank only adds HfO₂ to HfO₂, which should shift nothing, yet its vacuum step lies 0.26 ± 0.05 V from that of the stack with no layer, for an unknown cause. So the zero of these shifts is unsure by about that much, and those from the blank were mostly more negative than the measured ones.", "threshold_shift_of_all_cells_V": {"mean": -0.64, "standard_error": 0.074, "cells": 128, "mean_from_the_stack_with_no_layer": -0.375}, "r2SCAN": {"vacuum_step_hafnia_less_silica_eV": -1.063, "slab_gap_eV": 3.582, "highest_filled_state_shares": {"Si": 0.04, "O": 0.95, "Hf": 0.0, "Ge": 0.0, "Sr": 0.01}, "lowest_empty_state_shares": {"Si": 0.07, "O": 0.6, "Hf": 0.02, "Ge": 0.25, "Sr": 0.05}, "threshold_shift_V": -0.85, "largest_force_left_eV_per_angstrom": 0.095, "dopants": {"Ge": {"effective_coordination_number": 3.92, "oxygen_bond_angstrom": 1.76, "share_of_its_oxygens_on_Si": 0.36, "share_of_its_oxygens_on_Hf": 0.36}, "Sr": {"effective_coordination_number": 5.41, "oxygen_bond_angstrom": 2.512, "share_of_its_oxygens_on_Si": 0.47, "share_of_its_oxygens_on_Hf": 0.37}}, "Si_O_Si_bridges": 44, "oxygens_on_one_Si": 8, "O_O_bonds": 0}, "structure_from_the_learned_potentials": {"cell_angstrom": [10.5, 10.5, 29.0], "elements": "Si Si O O O O Si Si O Si Si Si O O Si O O O O O Si Si Si O Si Si O O Si Si O Si O O O O O Si Si O O O O O O O O O O O Si O Si O O O Si O O O Si O O O O O O O O Si Si O O O O O O O O Hf Hf O Hf Hf O O Hf O O Hf Hf O O O Hf O O O O O O O Hf O O Hf Hf Hf Hf O O Hf Hf O O O Hf Hf O O O O O O Hf O O Hf Hf O O O O Hf O O Hf O O O Hf O Hf O Ge Sr Ge Ge O Ge O Sr O O Sr O O O O O O Sr O O", "tags": "01010001011101111101010101100000111011110001101110110101101000011001101012222211222222211221121212121111111222211221222111212212121221111122111111111111111111111111", "positions_angstrom": [[0.085, 1.847, 6.256], [1.044, 8.121, 9.27], [5.733, 1.923, 8.919], [1.504, 3.034, 11.602], [9.48, 2.924, 5.625], [9.494, 8.159, 6.196], [8.336, 3.964, 6.252], [2.329, 8.67, 14.042], [6.788, 7.422, 5.966], [2.893, 2.408, 11.138], [6.91, 2.046, 9.98], [1.524, 10.204, 11.484], [6.843, 3.628, 5.677], [3.184, 6.648, 11.461], [4.67, 7.051, 11.015], [4.1, 2.54, 12.262], [9.637, 8.401, 13.064], [10.434, 0.024, 11.575], [8.656, 5.58, 6.147], [6.48, 8.216, 14.778], [0.212, 9.227, 6.547], [0.124, 3.929, 11.444], [4.4, 2.756, 8.524], [9.532, 3.646, 12.551], [8.275, 7.118, 6.628], [8.707, 7.32, 9.803], [1.612, 8.893, 10.562], [4.267, 8.167, 5.185], [3.259, 9.254, 5.935], [3.869, 7.798, 8.303], [1.657, 8.867, 5.824], [5.261, 3.991, 5.938], [8.166, 0.026, 12.749], [8.012, 6.088, 10.704], [1.674, 7.278, 13.476], [4.216, 2.88, 5.313], [3.924, 8.427, 14.246], [6.723, 0.691, 12.674], [5.387, 8.587, 13.626], [3.531, 3.14, 9.828], [1.594, 2.156, 5.707], [10.28, 0.24, 6.06], [2.362, 7.375, 8.731], [4.682, 7.992, 9.696], [1.633, 9.077, 15.395], [8.092, 7.309, 8.248], [8.35, 1.608, 9.403], [2.525, 0.844, 10.88], [7.027, 3.593, 10.435], [3.715, 9.208, 7.505], [6.818, 5.038, 11.086], [8.542, 8.733, 10.634], [5.203, 6.975, 5.864], [6.424, 4.632, 12.701], [8.313, 3.641, 7.832], [5.65, 10.181, 13.358], [9.218, 9.457, 12.0], [0.012, 2.103, 7.858], [10.317, 7.108, 9.604], [4.516, 6.73, 7.304], [3.172, 1.799, 5.984], [5.078, 5.465, 5.238], [3.427, 1.845, 7.595], [0.8, 5.448, 11.672], [10.043, 3.636, 9.908], [3.462, 0.288, 5.428], [4.916, 3.97, 7.55], [10.419, 5.221, 15.216], [6.396, 1.09, 11.169], [9.313, 2.744, 8.726], [2.056, 6.059, 12.473], [0.502, 9.185, 8.166], [0.382, 2.516, 19.83], [4.287, 4.214, 22.002], [1.811, 2.459, 23.76], [4.62, 5.964, 23.814], [9.87, 2.456, 23.815], [1.811, 5.961, 23.761], [6.004, 8.526, 17.496], [9.366, 6.024, 18.489], [3.177, 9.46, 22.287], [7.06, 9.462, 23.759], [5.765, 7.71, 23.389], [0.513, 4.206, 23.39], [4.287, 0.712, 22.003], [1.76, 7.711, 21.802], [0.512, 7.707, 23.389], [8.243, 4.222, 18.264], [8.123, 0.825, 18.137], [0.516, 0.707, 23.39], [8.428, 9.46, 22.287], [5.442, 5.697, 10.579], [5.666, 6.156, 19.342], [9.54, 0.708, 22.002], [4.219, 2.384, 18.627], [7.01, 7.707, 21.802], [5.592, 9.454, 19.92], [1.811, 9.459, 23.76], [0.477, 9.402, 19.817], [7.061, 5.962, 23.762], [5.209, 6.155, 16.387], [3.23, 7.715, 18.209], [6.737, 4.259, 19.624], [2.943, 9.466, 20.12], [5.442, 0.751, 18.02], [1.615, 7.649, 19.585], [1.562, 4.23, 19.709], [3.176, 5.963, 22.288], [5.762, 0.71, 23.39], [4.619, 9.46, 23.814], [7.058, 2.459, 23.759], [4.201, 9.509, 18.477], [9.501, 9.447, 18.332], [9.87, 5.958, 23.812], [1.76, 4.21, 21.804], [8.278, 7.74, 18.409], [8.426, 2.457, 22.288], [8.427, 5.958, 22.287], [4.617, 2.463, 23.815], [8.169, 9.581, 20.113], [2.906, 2.382, 20.198], [6.584, 2.058, 13.619], [9.537, 4.206, 22.003], [8.147, 2.445, 20.125], [3.177, 2.462, 22.287], [7.01, 0.709, 21.803], [8.054, 6.392, 16.216], [5.762, 4.211, 23.391], [9.406, 2.439, 18.423], [7.007, 4.211, 21.804], [8.101, 5.949, 20.164], [1.76, 0.712, 21.802], [9.538, 7.709, 22.0], [6.798, 7.785, 19.712], [2.897, 3.941, 18.229], [2.893, 5.89, 20.036], [6.82, 0.736, 19.703], [9.723, 2.677, 16.26], [4.288, 7.712, 22.001], [9.87, 9.457, 23.814], [1.517, 0.683, 19.669], [0.225, 7.615, 17.995], [4.036, 5.705, 17.946], [2.747, 5.55, 16.249], [6.533, 7.227, 16.317], [10.106, 7.616, 15.213], [0.491, 3.963, 16.186], [3.071, 4.421, 15.011], [5.368, 3.988, 18.099], [5.318, 3.295, 13.233], [2.832, 4.928, 13.362], [8.364, 4.237, 14.464], [5.634, 2.434, 20.048], [0.19, 0.743, 18.082], [0.622, 0.667, 15.62], [4.673, 3.637, 14.822], [5.493, 7.768, 12.232], [9.227, 9.638, 16.364], [0.336, 5.932, 19.903], [1.898, 3.101, 15.486], [2.939, 0.663, 18.165], [7.023, 0.023, 16.068], [0.298, 4.357, 17.923], [2.13, 9.889, 12.963]]}, "structure_after_r2SCAN": {"cell_angstrom": [10.5, 10.5, 29.0], "elements": "Si Si O O O O Si Si O Si Si Si O O Si O O O O O Si Si Si O Si Si O O Si Si O Si O O O O O Si Si O O O O O O O O O O O Si O Si O O O Si O O O Si O O O O O O O O Si Si O O O O O O O O Hf Hf O Hf Hf O O Hf O O Hf Hf O O O Hf O O O O O O O Hf O O Hf Hf Hf Hf O O Hf Hf O O O Hf Hf O O O O O O Hf O O Hf Hf O O O O Hf O O Hf O O O Hf O Hf O Ge Sr Ge Ge O Ge O Sr O O Sr O O O O O O Sr O O", "tags": "01010001011101111101010101100000111011110001101110110101101000011001101012222211222222211221121212121111111222211221222111212212121221111122111111111111111111111111", "positions_angstrom": [[0.085, 1.847, 6.256], [1.032, 8.097, 9.25], [5.733, 1.923, 8.919], [1.487, 2.948, 11.589], [9.48, 2.924, 5.625], [9.494, 8.159, 6.196], [8.336, 3.964, 6.252], [2.446, 8.556, 13.964], [6.788, 7.422, 5.966], [2.881, 2.346, 11.098], [6.944, 1.985, 9.937], [1.542, 10.156, 11.467], [6.843, 3.628, 5.677], [3.246, 6.567, 11.331], [4.734, 6.953, 10.9], [4.126, 2.388, 12.184], [9.767, 8.378, 13.017], [10.462, 0.029, 11.579], [8.656, 5.58, 6.147], [6.622, 8.064, 14.564], [0.212, 9.227, 6.547], [0.13, 3.883, 11.405], [4.4, 2.756, 8.524], [9.487, 3.605, 12.452], [8.275, 7.118, 6.628], [8.721, 7.287, 9.789], [1.568, 8.832, 10.574], [4.267, 8.167, 5.185], [3.259, 9.254, 5.935], [3.869, 7.798, 8.303], [1.657, 8.867, 5.824], [5.261, 3.991, 5.938], [8.217, -0.038, 12.764], [8.036, 6.047, 10.675], [1.79, 7.18, 13.368], [4.216, 2.88, 5.313], [4.04, 8.31, 14.111], [6.77, 0.61, 12.593], [5.492, 8.462, 13.476], [3.511, 3.132, 9.816], [1.594, 2.156, 5.707], [10.28, 0.24, 6.06], [2.362, 7.375, 8.731], [4.728, 7.983, 9.657], [1.787, 8.918, 15.345], [8.092, 7.309, 8.248], [8.378, 1.561, 9.348], [2.524, 0.782, 10.826], [7.091, 3.512, 10.438], [3.715, 9.208, 7.505], [6.85, 4.976, 11.027], [8.578, 8.7, 10.631], [5.203, 6.975, 5.864], [6.389, 4.583, 12.621], [8.313, 3.641, 7.832], [5.712, 10.068, 13.242], [9.276, 9.421, 11.978], [0.012, 2.103, 7.858], [10.321, 7.065, 9.565], [4.516, 6.73, 7.304], [3.172, 1.799, 5.984], [5.078, 5.465, 5.238], [3.427, 1.845, 7.595], [0.844, 5.38, 11.599], [10.059, 3.637, 9.87], [3.462, 0.288, 5.428], [4.916, 3.97, 7.55], [10.482, 5.02, 14.929], [6.472, 0.958, 11.079], [9.313, 2.744, 8.726], [2.138, 5.968, 12.35], [0.502, 9.185, 8.166], [0.455, 2.329, 19.532], [4.353, 4.024, 21.668], [1.876, 2.268, 23.426], [4.685, 5.773, 23.48], [9.935, 2.266, 23.481], [1.876, 5.771, 23.427], [6.117, 8.344, 17.24], [9.431, 5.827, 18.175], [3.242, 9.27, 21.953], [7.125, 9.272, 23.425], [5.83, 7.519, 23.055], [0.578, 4.016, 23.056], [4.352, 0.521, 21.669], [1.825, 7.521, 21.467], [0.578, 7.517, 23.054], [8.309, 4.021, 17.924], [8.214, 0.621, 17.84], [0.581, 0.516, 23.056], [8.493, 9.269, 21.953], [5.494, 5.606, 10.425], [5.752, 5.968, 19.044], [9.605, 0.518, 21.668], [4.307, 2.2, 18.289], [7.075, 7.517, 21.468], [5.652, 9.278, 19.613], [1.876, 9.269, 23.426], [0.562, 9.22, 19.498], [7.127, 5.772, 23.427], [5.349, 5.965, 16.105], [3.333, 7.532, 17.909], [6.818, 4.064, 19.299], [3.017, 9.29, 19.787], [5.537, 0.563, 17.684], [1.697, 7.461, 19.252], [1.645, 4.034, 19.375], [3.241, 5.773, 21.953], [5.828, 0.519, 23.055], [4.684, 9.27, 23.48], [7.123, 2.269, 23.425], [4.271, 9.333, 18.157], [9.583, 9.267, 18.05], [9.936, 5.767, 23.478], [1.825, 4.02, 21.47], [8.373, 7.559, 18.129], [8.492, 2.267, 21.954], [8.492, 5.768, 21.953], [4.682, 2.273, 23.481], [8.236, 9.398, 19.796], [2.982, 2.201, 19.856], [6.608, 1.98, 13.51], [9.603, 4.015, 21.669], [8.215, 2.262, 19.796], [3.242, 2.272, 21.953], [7.075, 0.519, 21.469], [8.181, 6.209, 16.0], [5.827, 4.021, 23.056], [9.485, 2.242, 18.131], [7.072, 4.021, 21.47], [8.179, 5.743, 19.834], [1.825, 0.522, 21.468], [9.603, 7.518, 21.666], [6.86, 7.613, 19.394], [2.99, 3.76, 17.89], [2.978, 5.698, 19.7], [6.879, 0.543, 19.379], [9.719, 2.454, 15.941], [4.354, 7.522, 21.666], [9.935, 9.267, 23.48], [1.609, 0.505, 19.335], [0.308, 7.426, 17.688], [4.132, 5.529, 17.657], [2.815, 5.48, 16.001], [6.659, 7.055, 16.08], [10.287, 7.398, 15.067], [0.485, 3.724, 15.877], [3.087, 4.28, 14.829], [5.466, 3.803, 17.776], [5.328, 3.205, 13.123], [2.943, 4.809, 13.172], [8.309, 4.157, 14.379], [5.702, 2.239, 19.72], [0.275, 0.569, 17.759], [0.617, 0.444, 15.249], [4.681, 3.488, 14.712], [5.599, 7.634, 12.099], [9.315, 9.435, 16.085], [0.428, 5.731, 19.563], [1.939, 2.934, 15.221], [3.027, 0.483, 17.841], [7.153, -0.14, 15.778], [0.353, 4.114, 17.613], [2.168, 9.82, 12.937]]}, "run_times": ["melt and quench of 2 cells with the learned potential PET-MAD, 64 runs (164 atoms): 3,518 to 6,139 s each on 4 vCPUs (AMD EPYC).", "r²SCAN relaxation, 128 runs (164 atoms): 112 to 991 s each on 16 vCPUs (AMD EPYC, Intel Xeon).", "HSE06 single point, 4 runs (164 atoms): 433 to 729 s each on 16 vCPUs (AMD EPYC, Intel Xeon)."]}